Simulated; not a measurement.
{"formula": "C12H14Cl2N4Pd2", "space_group": "P2_1/c", "property": "relaxed structure and formation energy", "method": {"name": "r²SCAN+rVV10", "program": "dft", "known_error": "On molecular and organic crystals with hydrogen in our tests, none with a Hubbard U, it put 14 formation energies 0.1 eV per atom below their measured enthalpies, and made volumes 5% too small, on average. Its competing phases and elements may have used any of our builds. Put on one zero, their energies agreed within 0.13 meV per atom in nine of ten, but about one magnetic run in fifty ended in another state."}, "notes": ["The hull is built from a list of measured and predicted phases of these elements, in the same method. Most of those were relaxed by a learned potential and then loosely by DFT, which in a few left the potential's cell as it was.", "In our tests the cohesive energies of 22 transition metals missed by 0.4 eV per atom on average, and a compound carries its elements' errors in proportion.", "The formation energy leaves out zero-point energy, which matters with so much hydrogen, and in our tests those of compounds rich in N–H bonds lay 0.06 to 0.19 eV per atom below their measured enthalpies.", "The cohesive energy is relative to free atoms, and not to free molecules.", "An organic compound can lie far above the hull and still keep, since its bonds change only over high barriers.", "The groups are judged by their atoms' distances, and leave out bonds to metals.", "A label such as C1 counts that element's sites, in the structure's order.", "The formation energy is relative to fcc Pd (ferromagnetic in r²SCAN+rVV10, unlike the real metal; the moments lower that metal by about 10 meV per Pd atom), graphite, N₂ molecules, H₂ molecules and Cl₂ molecules.", "Our list of phases has no other structure of this formula, so none was compared."], "caution": "Some of these results are doubtful; see the notes after them.", "structure": {"cell": {"a": 4.361, "b": 17.087, "c": 9.237, "beta": 94.76}, "sites": [["Pd", "4e", 0.1647, 0.1294, 0.4313], ["C", "4e", 0.2826, 0.0118, 0.6439], ["C", "4e", 0.2672, 0.5849, 0.6758], ["C", "4e", 0.3642, 0.0897, 0.6135], ["C", "4e", 0.3413, 0.5073, 0.651], ["C", "4e", 0.4106, 0.6255, 0.7942], ["C", "4e", 0.4334, 0.5298, 0.2592], ["N", "4e", 0.0511, 0.5224, 0.0536], ["N", "4e", 0.4113, 0.2321, 0.4521], ["H", "4e", 0.0936, 0.6144, 0.6043], ["H", "4e", 0.2236, 0.0251, 0.0623], ["H", "4e", 0.3546, 0.2368, 0.0407], ["H", "4e", 0.3606, 0.2348, 0.8616], ["H", "4e", 0.3352, 0.6849, 0.8122], ["H", "4e", 0.3689, 0.5896, 0.2794], ["H", "4e", 0.3573, 0.7224, 0.0387], ["Cl", "4e", 0.015, 0.688, 0.3046]], "relaxed_in": "r²SCAN+rVV10", "before_relaxation": {"source": "a measured one from the Crystallography Open Database", "space_group": "P2_1/c", "cell": {"a": 4.5, "b": 17.491, "c": 9.248, "beta": 95.42}, "sites": [["Pd", "4e", 0.1438, 0.1294, 0.4388], ["C", "4e", 0.2767, 0.0114, 0.6436], ["C", "4e", 0.2777, 0.5797, 0.6778], ["C", "4e", 0.3571, 0.0872, 0.6122], ["C", "4e", 0.3625, 0.5059, 0.6502], ["C", "4e", 0.4164, 0.6205, 0.7956], ["C", "4e", 0.4167, 0.5294, 0.2597], ["N", "4e", 0.0549, 0.5229, 0.0489], ["N", "4e", 0.3692, 0.2439, 0.4659], ["H", "4e", 0.1264, 0.6027, 0.6173], ["H", "4e", 0.2705, 0.0203, 0.0706], ["H", "4e", 0.277, 0.2317, 0.042], ["H", "4e", 0.3407, 0.2256, 0.8807], ["H", "4e", 0.3568, 0.6702, 0.8127], ["H", "4e", 0.3621, 0.5796, 0.2767], ["H", "4e", 0.4241, 0.7384, 0.0051], ["Cl", "4e", 0.0554, 0.6903, 0.2877]]}}, "values": {"formation_energy_eV_per_atom": -0.104, "energy_above_hull_meV_per_atom": 231, "cohesive_energy_eV_per_atom": 4.69, "band_gap_eV": 1.39, "gap_is_direct": false, "least_direct_gap_eV": 1.59, "density_g_per_cm3": 2.41, "volume_Å3_per_atom": 10.09, "magnetic_order": "none", "covalent_groups_of_non_metals_per_formula_unit": {"C12H8N2": 1, "NH3": 2}, "dimensions_of_bonding": 0, "is_polar": false, "nearest_neighbours_Å": {"N–H": 1.02, "C–H": 1.08, "N–N": 1.3, "C–N": 1.38, "C–C": 1.39, "Pd–C": 1.95, "H–Cl": 2.31}, "neighbours": {"Pd": "1 C at 1.95 Å, 2 N at 2.06 and 2.07 Å and 1 Cl at 2.47 Å [PdCN₂Cl square, angles 79 to 108°]", "C1": "1 N at 1.38 Å and 2 C at 1.40 and 1.41 Å", "C2, C4, C5 and C6": "1 H at 1.08 to 1.09 Å and 2 C at 1.39 to 1.40 Å (C–C–C 119 to 121°)", "C3": "2 C at 1.39 and 1.41 Å (118° apart) and 1 Pd at 1.95 Å", "N1": "1 N at 1.30 Å, 1 C at 1.38 Å (N–N–C 113°) and 1 Pd at 2.07 Å", "N2": "3 H at 1.02 Å and 1 Pd at 2.06 Å", "H1, H2, H5 and H6": "1 C at 1.08 to 1.09 Å", "H3": "1 N at 1.02 Å, facing 1 Cl at 2.39 Å (N–H···Cl 152°)", "H4": "1 N at 1.02 Å, with 1 Cl to the side at 2.52 Å (N–H···Cl 107°)", "H7": "1 N at 1.02 Å, facing 1 Cl at 2.95 Å (N–H···Cl 114°, beyond van der Waals contact)", "Cl": "1 H at 2.31 Å (bonded to another atom) and 1 Pd at 2.47 Å"}, "lowest_mixture_of_other_formulas": [{"formula": "NH4Cl", "space_group": "P-43m", "share_of_atoms": 0.353, "formation_energy_eV_per_atom": -0.706, "structure_is_from": "the Materials Project"}, {"formula": "C", "share_of_atoms": 0.353}, {"formula": "NH3", "space_group": "P2_13", "share_of_atoms": 0.235, "formation_energy_eV_per_atom": -0.365, "structure_is_from": "the Materials Project"}, {"formula": "Pd", "share_of_atoms": 0.059}], "energy_above_that_mixture_meV_per_atom": 231}, "measured": ["Measured at 293 K: a = 4.500 Å, b = 17.491 Å, c = 9.248 Å and β = 95.42° (Inorganic chemistry, 2017; COD 4345700). The relaxed volume is 5.3% smaller. In the measured cell, the relaxed fractional coordinates put the farthest atom 0.53 Å from its measured place. One N atom's nearest N in the measured crystal lies at 1.27 Å, and in the relaxed one those two lie 1.30 Å apart. Either the calculation or the measurement may be at fault, since published coordinates are often much less sure than the cell."], "notes_on_the_results": {"notes": ["DFT reaches this structure both by itself and after a learned potential has taken the relaxation's first steps. No distortion of lower symmetry was looked for, except any that an order of spins or orbitals brings, so the crystal may be unstable against one.", "Its volume ends 5% smaller than in the measured structure from which it began. The calculation leaves out thermal and zero-point expansion.", "The strongest bonds, judged by their lengths, form separate Pd₂C₁₂N₄H₁₄Cl₂ groups, and the shortest contact between those is H–H at 2.33 Å. Between atoms other than H it is Pd–C at 3.09 Å.", "No moments survive from a start with parallel spins.", "The band gap is indirect, from a point near k = (0.45, 0.03, −0.41) to the zone-boundary point k = (0, 0.5, 0.5). The least direct gap lies at a point near k = (0.4, 0, −0.5). Here k is in the reciprocal axes of the conventional cell.", "In our tests on crystals of molecules, so narrow a gap in r²SCAN+rVV10 was typically 25 to 40% narrower than HSE06's."]}, "run_times": {"relaxation_and_ground_state": ["The learned potential PET-MAD, first guess at the structure, which DFT may not use (68 atoms): 33 s on 4 vCPUs (Intel Xeon).", "r²SCAN+rVV10 single point, 2 runs (68 atoms, spin-polarised): 19 s (18 k-points) and 25 s (12 k-points) on 16 vCPUs (Intel Xeon).", "r²SCAN+rVV10 relaxation, 4 runs (68 atoms): from 27 s (10 k-points, 9 steps) to 84 s (12 k-points, 12 steps) on 16 vCPUs (Intel Xeon), summing to 3.1 min.", "r²SCAN+rVV10 single point with band energies, 3 runs (68 atoms, 16 k-points): from 37 s (bands at 27 k-points) to 45 s (bands at 42 k-points) on 16 vCPUs (Intel Xeon), summing to 2.0 min.", "Together these used 96 vCPU-minutes."]}}